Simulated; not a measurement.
{"formula": "Ti4Fe", "space_group": "I4/mmm", "property": "magnetocrystalline anisotropy and orbital moments", "method": {"name": "r²SCAN with spin–orbit coupling, in the projected form, by second variation, summed by tetrahedra", "program": "dft", "known_error": "On 20 ferromagnetic metals in our tests, given their measured structures and orders, it had the measured easy direction for 16 and the anisotropy constant within a factor of two for 10, but another order can reverse its sign. r²SCAN has no unique form for spins that can tilt. On 60 random magnets with small cells, in the DFT code but with smearing, older PAW data and coarser k-meshes, the spin–orbit part in its multicollinear form, which we trust less, differed from the projected form's by a median of 21%, and had the other sign for 6. In the projected form, second variation came within 10% of self-consistent runs for 56 of the 58 of those that had both."}, "notes": ["The anisotropy is for 0 K, and includes the dipolar energy. We haven't tested the orbital moments against measurements.", "The remaining notes are on the crystal's structure and ground state.", "Another structure of this formula, one from Alexandria in space group I4/m, lies 19 meV per atom below the crystal.", "r²SCAN puts the magnetic metals Cr, Fe and Co too low in energy beside many of their compounds, so one that has been made can seem unstable, most of all where that element is among its competing phases."], "caution": "The crystal's structure or ground state is in some doubt; see the notes after the results.", "structure": {"cell": {"a": 2.967, "c": 17.517}, "sites": [["Ti", "4e", 0, 0, 0.1921], ["Ti", "4e", 0, 0, 0.4168], ["Fe", "2a", 0, 0, 0]], "relaxed_in": "r²SCAN", "starting_structure": "a calculated one from the Alexandria database"}, "values": {"anisotropy_constant_MJ_per_m3": 0.0059, "anisotropy_energy_meV_per_magnetic_atom": 0.0014, "easy_axis": "c", "hard_axis": "[1 −1 0]", "direction_is_clear_of_the_k_point_error": true, "orbital_moments_μB": {"spins along c": {"Ti1": -0.006, "Fe": 0.003}, "spins along [110]": {"Ti1": -0.007, "Fe": -0.001}}}, "ground_state": {"method": "r²SCAN", "program": "dft", "energy_above_hull_meV_per_atom": 61, "magnetic_order": "antiferromagnetic", "kind_of_order_is_decided_in_this_method": false}, "notes_on_the_results": {"notes": ["In the calculated order, spins are opposed in half of the Ti1–Ti1 pairs at 2.92 Å and in all at 2.97 Å. An element's sites are numbered as they come in the structure. The real crystal's pattern can be another.", "Spin–orbit coupling is added to the collinear state by second variation. In r²SCAN the spin moments within atomic spheres are Ti1 ±0.44, Fe ±0.10 μB.", "The easiest direction is c. Spins along [110] cost 0.0014 meV per magnetic atom more, and along [1 −1 0], the hardest, 0.0041. The barrier between the first two is K = 0.0059 MJ/m³, to within about 0.0009 from the k-points and how they are summed. The order has less symmetry than the crystal, and this is for the domain whose spins are reversed by the shortest step along [1 −1 1] and kept by that along [111].", "In meV per magnetic atom, the energy along [110] less that along c is made of +0.0006 from spin–orbit coupling in second variation with smearing, +0.0000 from removing the smearing and +0.0008 from the dipolar fields between the atoms (without a sample's shape). Half the change in each element's spin–orbit energy is Ti +0.0007, Fe −0.0001. That splits what two elements cause together equally between them, and would add up to the first part if second order were exact.", "Orbital moments are means over a site's atoms, projected on orthogonalised (Löwdin) atomic orbitals, in second variation, and positive where parallel to the atom's spin.", "The dipolar part is summed over the spin density of the run without spin–orbit coupling. It leaves out each atom's field on itself, taking an atom to be all the points that lie nearest to it. With touching spheres as the atoms, it would be +0.0009 meV per magnetic atom, in place of +0.0008.", "In its projected form, r²SCAN sees the spin density only along the direction that is being tested, so a tilt of the spins away from that direction has no exchange field.", "The finest k-mesh has 2,592 points. The directions' energies are summed on it by tetrahedra, which have no smearing but converge more slowly with the k-mesh. The density, the spin and orbital moments and the elements' shares have a Gaussian smearing of 0.1 eV. The PAW data and the cutoff, of 561 eV, are the defaults of the DFT code.", "The remaining notes are on the crystal's structure and ground state.", "The magnetic order is undecided, since the lowest states are too close to rank with confidence. DFT often gives a metal weak moments that the real one lacks, so this one's may not be real."]}, "run_times": {"this_property": ["r²SCAN single point (10 atoms, 324 k-points, spin-polarised): 36 s on 4 vCPUs (Intel Xeon).", "NumPy and SciPy, dipolar sum over the spin density: 5 s on 4 vCPUs (Intel Xeon).", "r²SCAN single point with force-theorem magnetic anisotropy, continued from the converged state (10 atoms, 324 k-points, 2,592-point k-mesh for the non-self-consistent bands, spin-polarised): 7.0 min on 4 vCPUs (Intel Xeon).", "Together these used 31 vCPU-minutes."]}}